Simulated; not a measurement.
{"formula": "Y2SnCl8", "space_group": "C2/m", "property": "spin–orbit splittings at the band edges", "method": {"name": "r²SCAN with spin–orbit coupling", "program": "dft", "known_error": "In our tests on 11 semiconductors with no atom heavier than tellurium, r²SCAN's split-off energies were typically 5% under the measured ones (in Carrier and Wei, arXiv:cond-mat/0403409), while its gaps are usually too narrow, and its spin splittings have had only one test against measurement (Sakano et al., arXiv:1205.3005)."}, "notes": ["The bands, and so the gap, were made self-consistent with spin–orbit coupling, with no atom moved.", "The crystal has an inversion, which with time reversal keeps every level twofold, so no band's spins are split.", "Coordinates of k are in the reciprocal axes of the conventional cell.", "The remaining notes are on the crystal's structure and ground state.", "The gap of a halide in r²SCAN+rVV10 is typically 25 to 35% too narrow, by our tests."], "structure": {"cell": {"a": 20.251, "b": 3.873, "c": 7.169, "beta": 89.38}, "sites": [["Y", "4i", 0.3378, 0, 0.6614], ["Sn", "2a", 0, 0, 0], ["Cl", "4i", 0.1122, 0, 0.5513], ["Cl", "4i", 0.1422, 0, 0.0575], ["Cl", "4i", 0.2622, 0, 0.3178], ["Cl", "4i", 0.4757, 0, 0.7293]], "relaxed_in": "r²SCAN+rVV10", "starting_structure": "a calculated one from the Alexandria database"}, "values": {"r²SCAN_gap_without_the_coupling_eV": 2.83, "r²SCAN_gap_with_the_coupling_eV": 2.81, "valence_top_at": "zone-boundary point k = (0, 0, 0.5)", "conduction_bottom_at": "Γ", "valence_spin_splitting_meV": 0, "valence_spin_splitting_coefficient_α_eV_Å": 0, "conduction_spin_splitting_meV": 0, "conduction_spin_splitting_coefficient_α_eV_Å": 0}, "ground_state": {"method": "r²SCAN+rVV10", "program": "dft", "energy_above_hull_meV_per_atom": 57, "magnetic_order": "none"}, "notes_on_the_results": {"notes": ["Without the coupling, neither edge is a threefold level that lies clear of the other bands, so no split-off energy is given."]}, "run_times": {"this_property": ["r²SCAN single point, 2 runs (11 atoms): 7 s (36 k-points) and 13 s (144 k-points) on 4 vCPUs (Intel Xeon).", "r²SCAN single point with band energies (11 atoms, 36 k-points, bands at 99 k-points): 4 s on 16 vCPUs (AMD EPYC).", "r²SCAN single point with band energies, 2 runs (11 atoms, 36 k-points): 8 s (bands at 10 k-points) and 11 s (bands at 36 k-points) on 4 vCPUs (Intel Xeon).", "r²SCAN+SOC single point with band energies (11 atoms, 36 k-points, with a search for the band edges over many further k-points): 10 s on 16 vCPUs (Intel Xeon).", "Together these used 6.3 vCPU-minutes."]}}